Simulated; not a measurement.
{"formula": "WFe4Al3", "space_group": "P4/mmm", "property": "relaxed structure and formation energy", "method": {"name": "r²SCAN", "program": "dft", "known_error": "On magnetic metals in our tests, it missed measured formation enthalpies by 0.08 eV per atom and volumes by 2% on average. Its competing phases and elements may have used any of our builds. Put on one zero, their energies agreed within 0.13 meV per atom in nine of ten, but about one magnetic run in fifty ended in another state."}, "notes": ["A learned potential took the relaxation's first steps, and DFT finished it. No distortion of lower symmetry was looked for, except any that an order of spins or orbitals brings, so the crystal may be unstable against one.", "The values with spin–orbit coupling rest on a further run, with no atom moved and the spins started along c. All the others leave it out.", "The hull is built from a list of measured and predicted phases of these elements, in the same method. Most of those were relaxed by a learned potential and then loosely by DFT, which in a few left the potential's cell as it was.", "In our tests the cohesive energies of 22 transition metals missed by 0.4 eV per atom on average, and a compound carries its elements' errors in proportion.", "The states at the Fermi level are averaged over about 0.1 eV.", "A label such as Fe1 counts that element's sites, in the structure's order.", "The formation energy is relative to bcc W, ferromagnetic bcc Fe and fcc Al.", "Our list of phases has no other structure of this formula, so none was compared.", "r²SCAN puts the magnetic metals Cr, Fe and Co too low in energy beside many of their compounds, so one that has been made can seem unstable, most of all where that element is among its competing phases. In our tests, the formation energies of CoSb, Co₂P, Zr₂Co, HfCo₂, FeGe, FeSi and Cr₃Si lay about 0.1 to 0.2 eV per atom above measured ones, but those of Pt's alloys with Cr or Fe (CrPt₃, FePt, FePt₃ and Fe₃Pt) lay about as far below.", "r²SCAN can give a metal moments that are too large, or that the real one lacks, and can choose the wrong order."], "values": {"formation_energy_eV_per_atom": -0.117, "energy_above_hull_meV_per_atom": 91, "cohesive_energy_eV_per_atom": 4.79, "band_gap_eV": 0.0, "states_at_fermi_level_per_eV_per_atom": 0.51, "unenhanced_sommerfeld_coefficient_mJ_per_K2_per_mol_of_atoms": 1.2, "density_g_per_cm3": 7.94, "volume_Å3_per_atom": 12.76, "magnetic_order": "antiferromagnetic", "kind_of_order_is_decided_in_this_method": true, "net_moment_μB_per_formula_unit": 0.0, "formation_energy_with_spin_orbit_eV_per_atom": -0.114, "band_gap_with_spin_orbit_eV": 0.0, "states_at_fermi_level_with_spin_orbit_per_eV_per_atom": 0.51, "dimensions_of_bonding": 3, "is_polar": false, "nearest_neighbours_Å": {"Fe–Al": 2.5, "W–Fe": 2.6}, "neighbours": {"W": "8 Fe at 2.60 Å, 2 Al at 2.94 Å and 4 W at 2.98 Å", "Fe1": "4 Al at 2.54 Å, 4 W at 2.60 Å and 6 Fe (1 at 2.88, 4 at 2.98 and 1 at 3.03 Å)", "Fe2": "8 Al (4 at 2.50 and 4 at 2.56 Å) and 6 Fe (1 at 2.71, 1 at 2.88 and 4 at 2.98 Å)", "Al1": "8 Fe at 2.50 Å and 2 Al at 2.81 Å", "Al2": "8 Fe (4 at 2.54 and 4 at 2.56 Å), 5 Al (1 at 2.81 and 4 at 2.98 Å) and 1 W at 2.94 Å"}, "lowest_mixture_of_other_formulas": [{"formula": "Fe2Al", "space_group": "P-3m1", "share_of_atoms": 0.6, "formation_energy_eV_per_atom": -0.227, "structure_is_from": "Alexandria"}, {"formula": "Fe3Al4", "space_group": "C2/m", "share_of_atoms": 0.233, "formation_energy_eV_per_atom": -0.251, "structure_is_by_analogy": true}, {"formula": "W3Al", "space_group": "Pm-3n", "share_of_atoms": 0.167, "formation_energy_eV_per_atom": -0.082, "structure_is_by_analogy": true}], "energy_above_that_mixture_meV_per_atom": 91}, "structure": {"cell": {"a": 2.98, "c": 11.498}, "sites": [["W", "1a", 0, 0, 0], ["Fe", "2h", 0.5, 0.5, 0.1318], ["Fe", "2h", 0.5, 0.5, 0.3822], ["Al", "1b", 0, 0, 0.5], ["Al", "2g", 0, 0, 0.2556]], "relaxed_in": "r²SCAN", "before_relaxation": {"source": "a calculated one from the Alexandria database", "space_group": "P4/mmm", "cell": {"a": 2.92, "c": 11.499}, "sites": [["W", "1a", 0, 0, 0], ["Fe", "2h", 0.5, 0.5, 0.1269], ["Fe", "2h", 0.5, 0.5, 0.3781], ["Al", "1b", 0, 0, 0.5], ["Al", "2g", 0, 0, 0.2582]]}}, "run_times": {"relaxation_and_ground_state": ["The learned potential PET-OMat, first guess at the structure, which DFT may not use (8 atoms): 10 s on 4 vCPUs (Intel Xeon).", "r²SCAN single point, 32 runs: from 7 s (8 atoms, 484 k-points, light settings) to 57 s (16 atoms, 242 k-points, spin-polarised, light settings) on 4 vCPUs (AMD EPYC), summing to 12 min.", "r²SCAN single point, 11 runs (16 atoms, spin-polarised): from 8 s (256 k-points, light settings) to 19 s (576 k-points) on 16 vCPUs, summing to 2.6 min.", "r²SCAN relaxation, 13 runs (spin-polarised): from 8 s (8 atoms, 864 k-points, 4 steps) to 35 s (16 atoms, 200 k-points, 7 steps) on 16 vCPUs, summing to 3.7 min.", "r²SCAN single point, 3 runs (16 atoms, spin-polarised, light settings): from 24 s (196 k-points) to 40 s (256 k-points) on 4 vCPUs (AMD EPYC), summing to 99 s.", "r²SCAN single point, 2 runs (16 atoms, 256 k-points, spin-polarised, light settings): 13 s each on 16 vCPUs (AMD EPYC).", "r²SCAN single point with band energies (16 atoms, 576 k-points, bands at 106 k-points, spin-polarised): 27 s on 16 vCPUs (AMD EPYC).", "r²SCAN single point with density of states (16 atoms, 147 k-points, 1,176-point k-mesh for the density of states, spin-polarised): 22 s on 16 vCPUs (AMD EPYC).", "r²SCAN+SOC single point with density of states (16 atoms, 147 k-points, 1,176-point k-mesh for the density of states): 49 s on 16 vCPUs (AMD EPYC).", "Together these used 3.2 vCPU-hours."]}}